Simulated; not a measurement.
{"formula": "Te", "space_group": "P3_121", "property": "large polarons", "method": {"name": "r²SCAN+rVV10, by Fröhlich's model and Feynman's solution of it, from the band masses, the Born charges and the vibrations at Γ, with the response to a field in r²SCAN", "program": "dft", "known_error": "In our tests on six simple semiconductors and halides, the electrons' coupling lay within 20% of the value that follows from measurements in five (listed by Devreese, arXiv:cond-mat/0004497) and was half of it in CuCl (whose measured phonon we took from memory), and holes, edges of d or f bands and compounds of Pb, Bi or Po weren't tested."}, "notes": ["Spin–orbit coupling is left out. Where the edge is made of the p, d or f levels of Te, it can change a mass severalfold, and the other values change with the mass.", "Masses are in electron masses, at the polar phonons' energy from each band edge, and α is the Fröhlich coupling. The model leaves out short-range forces, which can trap a carrier whatever its α.", "Here k is in the reciprocal vectors of the cell that is given.", "The remaining notes are on the crystal's structure and ground state.", "The ground state's two gaps alone don't show whether spin–orbit coupling has inverted the bands.", "With spin–orbit coupling a gap in r²SCAN+rVV10 is usually too narrow, unless the bands are inverted, so it needn't be nearer the real one than the gap without."], "caution": "Some of these results are doubtful; see the notes after them.", "structure": {"cell": {"a": 4.466, "c": 5.949}, "sites": [["Te", "3a", 0.2649, 0, "1/3"]], "relaxed_in": "r²SCAN+rVV10", "starting_structure": "a measured one from the Crystallography Open Database"}, "values": {"electron_frohlich_coupling": 0.065, "electron_polaron_binding_meV": 0.83, "electron_polaron_mass_m_e": 0.066, "hole_frohlich_coupling": 0.097, "hole_polaron_binding_meV": 1.2, "hole_polaron_mass_m_e": 0.14, "mean_longitudinal_polar_phonon_meV": 13}, "ground_state": {"method": "r²SCAN+rVV10", "program": "dft", "energy_above_hull_meV_per_atom": 0, "magnetic_order": "none"}, "notes_on_the_results": {"notes": ["ε∞ is 32.78 and ε₀ is 43.3, and 1/ε∞ − 1/ε₀, as a mean over directions, is 0.00781. The longitudinal polar modes that screen most lie at about 13 meV.", "Electrons, at H: the conductivity mass is 0.065, and α uses ⟨√m⟩² = 0.065. Summed over the polar modes, α is 0.06, and with a mean phonon of 13 meV the length √(ħ/2mω) is 67.5 Å. The polaron is bound by 0.83 meV, and its mass is 0.066.", "Holes, at a point near k = (0.33, 0.33, 0.47): the conductivity mass is 0.14, and α uses ⟨√m⟩² = 0.14. Summed over the polar modes, α is 0.10, and with a mean phonon of 13 meV the length √(ħ/2mω) is 45.9 Å. The polaron is bound by 1.2 meV, and its mass is 0.14.", "With so narrow a calculated gap, ε∞ and a light band's mass can be far off, and the polarons' values with them.", "Spin–orbit coupling more than halves the gap in r²SCAN+rVV10, so these values, which leave it out, may be far off.", "The remaining notes are on the crystal's structure and ground state.", "Learned potentials relaxed some other structures of this formula and put them higher, and DFT didn't calculate them, so one may still be lower.", "In r²SCAN+rVV10, a gap as narrow as this crystal's is often half the real one, or less."]}, "run_times": {"this_property": ["r²SCAN+rVV10 finite-difference Γ-point phonons with their ground state (3 atoms, 525 k-points): 44 s on 16 vCPUs (Intel Xeon).", "r²SCAN DFPT permittivity and Born charges with their ground state (3 atoms, 525 k-points, 3,360-point k-mesh for the field's response in a reduced basis): 4.3 min on 16 vCPUs (Intel Xeon).", "r²SCAN+rVV10 single point with band energies, 4 runs (3 atoms, 288 k-points): from 4 s (bands at 1 k-point) to 10 s (bands at 134 k-points) on 4 vCPUs (Intel Xeon), summing to 27 s.", "Together these used 83 vCPU-minutes."]}}